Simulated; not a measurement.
{"formula": "TeSe5", "space_group": "C2", "property": "lattice thermal conductivity", "of": {"temperature_K": 600}, "method": {"name": "the phonons' Boltzmann equation with three-phonon, four-phonon and isotope scattering, and wave-like tunnelling between branches, on forces from r²SCAN+rVV10", "program": "The DFT code, phono3py 4.13 and FourPhonon 1.3, with our own scripts for the force constants", "known_error": "In our test of r²SCAN+rVV10 near 300 K on 14 crystals of layers or chains, and none of molecules, it was typically a factor of 1.4 from the measured value, and mostly too high."}, "notes": ["Te and Se are ordered here on sites with like surroundings, over which a real sample may mix them at random. The conductivity is the ordered model's. Scattering by disorder is left out, so the disordered alloy's may be several times lower, above all where it mixes unlike masses.", "The conductivity is a mean over directions, for the perfect lattice as it is at 0 K, whether or not that survives to this temperature.", "The force constants were fitted to the forces in 244 randomly displaced supercells, with Born charges found by perturbation theory with r²SCAN.", "Across weak bonds the value is the least sure: in three layered crystals, other random supercells moved it by 11 to 24%, and the ratio of the best direction to the worst by up to 37%.", "The strongest bonds set the cubic forces' share, which says little of a loosely held atom.", "The carriers' medians are weighted by the heat that each mode carries, and that of the free path needn't be the product of the other two. These medians follow whichever modes still carry the heat, so more scattering can raise them.", "The carriers' speed along a direction is only its part that way, and the figures that name no direction are of the mean.", "Branches are counted from the lowest at each wavevector.", "The phonons' mesh has 2,142 wavevectors, and a listed mode's share of the heat is that of all its equivalent wavevectors together. The modes nearest Γ also stand for the longer waves that the mesh misses, so their shares, and those of the lowest frequencies, depend on the mesh. The four-phonon rates are sampled at random, so the lifetime and share of a mode that is scattered mostly that way can be far off.", "Tunnelling between branches is in the conductivity, and is left out of the shares of the heat and of the medians.", "The grains' walls are taken to scatter every phonon. The values by axis within one grain have the bulk crystal's tunnelling.", "An element's sites are numbered in the order in which the structure lists them.", "Wavevectors q are in the reciprocal axes of the conventional cell.", "The values leave out spin–orbit coupling.", "The remaining notes are on the crystal's structure and ground state.", "Without spin–orbit coupling, a narrow gap in r²SCAN+rVV10 of a compound of Sb, Te, Hg or Tl can be too wide as well as too narrow."], "caution": "Some of these results are doubtful; see the notes after them.", "structure": {"cell": {"a": 7.542, "b": 4.278, "c": 10.382, "beta": 90.66}, "sites": [["Te", "2a", 0, 0, 0], ["Se", "2b", 0, 0.9516, 0.5], ["Se", "4c", 0.1146, 0.6126, 0.3391], ["Se", "4c", 0.1149, 0.6164, 0.824]], "relaxed_in": "r²SCAN+rVV10", "starting_structure": "a calculated one, made by putting other elements into a structure from the Materials Project or the Crystallography Open Database and relaxing it with the learned potential PET-OMat"}, "values": {"conductivity_W_per_m_K": 0.8, "conductivity_by_axis_W_per_m_K": {"a": 0.42, "b": 0.49, "c": 1.5}, "isotopically_pure_conductivity_W_per_m_K": 0.81, "conductivity_in_100_nm_grains_W_per_m_K": 0.71, "conductivity_by_axis_within_one_100_nm_grain_W_per_m_K": {"a": 0.38, "b": 0.45, "c": 1.3}, "frequency_below_which_heat_is_carried_in_100_nm_grains_cm-1": {"50%": 36, "90%": 92}, "percent_of_heat_by_the_lowest_three_branches_in_100_nm_grains": 68, "lattice_thermal_diffusivity_mm2_per_s": 0.55, "isochoric_heat_capacity_MJ_per_m3_K": 1.47, "heat_carriers": {"median_free_path_nm": 6.5, "median_speed_km_per_s": 1.7, "median_lifetime_ps": 3.7, "percent_of_heat_capacity_that_carries_half_the_heat": 1.9}, "heat_carriers_along_the_best_direction": {"median_speed_km_per_s": 1.5, "median_lifetime_ps": 3.9, "percent_of_heat_capacity_that_carries_half_the_heat": 1.3}, "heat_carriers_along_the_worst_direction": {"median_speed_km_per_s": 1.0, "median_lifetime_ps": 3.7, "percent_of_heat_capacity_that_carries_half_the_heat": 1.0}, "frequency_below_which_heat_is_carried_cm-1": {"50%": 33, "90%": 86}, "percent_of_heat_by_frequency_cm-1": {"0 to 20": 24, "20 to 40": 40, "40 to 60": 22, "60 to 80": 4, "80 to 100": 3, "100 to 120": 5, "over 120": 2}, "percent_of_heat_by_branch": {"1": 25, "2": 22, "3": 25, "4": 8, "5": 7, "6": 3, "7 to 18": 11}, "modes_that_carry_the_most_heat": [{"branch": 3, "at": "q = (0, 0, 1/7)", "equivalent_wavevectors": 2, "frequency_cm-1": 18, "speed_km_per_s": 3.8, "lifetime_ps": 46, "percent_of_heat": 4.2}, {"branch": 3, "at": "q = (0, 1/17, 1/7)", "equivalent_wavevectors": 4, "frequency_cm-1": 23, "speed_km_per_s": 3.6, "lifetime_ps": 9.1, "percent_of_heat": 1.3}, {"branch": 2, "at": "q = (1/9, 0, 0)", "equivalent_wavevectors": 2, "frequency_cm-1": 9, "speed_km_per_s": 2.3, "lifetime_ps": 31, "percent_of_heat": 1.2}, {"branch": 3, "at": "q = (1/9, 0, −1/7)", "equivalent_wavevectors": 2, "frequency_cm-1": 22, "speed_km_per_s": 3.5, "lifetime_ps": 15, "percent_of_heat": 1.1}, {"branch": 3, "at": "q = (1/9, 1/17, 1/7)", "equivalent_wavevectors": 4, "frequency_cm-1": 25, "speed_km_per_s": 3.4, "lifetime_ps": 9.1, "percent_of_heat": 1.0}, {"branch": 2, "at": "q = (1/9, 1/17, 0)", "equivalent_wavevectors": 4, "frequency_cm-1": 12, "speed_km_per_s": 2.5, "lifetime_ps": 13, "percent_of_heat": 0.9}, {"branch": 3, "at": "q = (0, 0, 2/7)", "equivalent_wavevectors": 2, "frequency_cm-1": 35, "speed_km_per_s": 3.5, "lifetime_ps": 16, "percent_of_heat": 0.9}, {"branch": 3, "at": "q = (1/9, 1/17, 0)", "equivalent_wavevectors": 4, "frequency_cm-1": 17, "speed_km_per_s": 2.9, "lifetime_ps": 9.4, "percent_of_heat": 0.9}], "heat_capacity_weighted_anharmonic_linewidth_percent_of_frequency": 6.5, "that_linewidth_without_four_phonon_scattering_percent": 3.9, "cubic_forces_at_classical_thermal_displacements_percent_of_harmonic": 28, "four_phonon_percent_of_heat_carrying_phonons_scattering": 16, "tunnelling_percent_of_conductivity": 17}, "ground_state": {"method": "r²SCAN+rVV10", "program": "dft", "energy_above_hull_meV_per_atom": 1, "magnetic_order": "none"}, "notes_on_the_results": {"notes": ["The conductivity would be 19% higher without four-phonon scattering, and 1% lower in the relaxation-time approximation.", "Our own correction for the longest sound waves, which phono3py's mesh samples poorly, gives 7% of the conductivity.", "Tunnelling isn't calculated again for the mean values without four-phonon scattering, with one isotope of each element and in grains, but is held at 0.14 W/(m K).", "By the fitted force constants, the lowest optical mode at Γ is 54 cm⁻¹, moving the atoms mostly along b, with 64% of its kinetic energy on Se (26% on Se2 and 24% on Se1) and 36% on Te; and the lowest mode of the waves that double the cell, at q = (0, 0, 1/2), is 30 cm⁻¹, moving the atoms mostly along b, with 51% of its kinetic energy on Te and 49% on Se (41% on Se3). Under 40 cm⁻¹ the fit can be off by tens of cm⁻¹, and can hide a weak instability.", "At 600 K its phonons are strongly damped. Heat then also shifts their frequencies, which is left out, and can change the value by a third or more.", "A separate calculation of its harmonic spectrum, by frozen waves, found no imaginary mode at its own wavevectors.", "The remaining notes are on the crystal's structure and ground state.", "The crystal's relaxation began in space group P1 with 6 atoms in the primitive cell, and ended within 0.03 Å of the higher symmetry of space group C2."]}, "run_times": {"this_property": ["Drawing of randomly displaced supercells: 1 s on 4 vCPUs (AMD EPYC).", "r²SCAN+rVV10 single point, 166 runs: from 7 s (30 atoms, 8 k-points) to 37 s (30 atoms, 36 k-points) on 16 vCPUs, summing to 35 min.", "r²SCAN+rVV10 single point, 82 runs: from 17 s (18 atoms, 16 k-points) to 43 s (18 atoms, 18 k-points) on 4 vCPUs (AMD EPYC), summing to 36 min.", "r²SCAN DFPT permittivity and Born charges with their ground state (6 atoms, 168 k-points, 1,014-point k-mesh for the density and further k-points of its own for the field's response): 3.9 min on 16 vCPUs (AMD EPYC).", "phono3py and FourPhonon, phonon Boltzmann transport with three-phonon scattering and randomly sampled four-phonon processes, after a fit of force constants to given forces (6 atoms, 2,142 three-phonon q-points): 6.8 min on 16 vCPUs (AMD EPYC).", "Together these used 15 vCPU-hours."]}}